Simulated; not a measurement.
{"material": "amorphous Al₀.₈Si₀.₂O₀.₉₇N₀.₄₂ on GaN", "family": "amorphous insulators on GaN and silicon carbide", "design": {"channel": "GaN", "host": "Al", "guest": "Si", "share": 0.2, "nitrogen": 0.3}, "what": "one periodic stack of amorphous Al₀.₈Si₀.₂O₀.₉₇N₀.₄₂ and GaN(0001), with two interfaces", "formula": "Al46Ga120H18N146O61Si11", "method": "Quenched from the melt with the learned potential PET-MAD, and partly relaxed in r²SCAN with the channel's inner planes held. The barriers use this stack's line-up, HSE06 edges for the channel, and dielectric-dependent PBE0 edges for the vibrating glass. The channel is two mirrored halves, whose backs are capped with hydrogen and face each other across a gap.", "check_against_measurements": {"summary": "Barriers for holes were compared with 18 photoemission values from three groups, mostly of simple oxides on GaN. A change of insulator within one group's values was 0.63 eV off, against 1.03 eV for predicting no change, but among the metal oxides alone it was hardly better than predicting no change. Barriers for electrons failed the same check (1.6 eV off, no better than no change), and oxynitrides, the interface's own dipole and the other properties are unchecked.", "properties": {"barrier for holes": {"bar": "missed, with an error in a change of 0.63 eV, where 0.5 was allowed and predicting no change gives 1.03", "least_change_taken_as_resolved": "0.65 eV"}}, "failed": {"barrier for electrons": "an error in a change of 1.63 eV, against a bar of 0.50 and 1.60 for predicting no change"}}, "known_limit": "Against 12 measured cases on GaN and SiC, ten of this method's conduction edges were within about 0.8 eV, as often high as low. MgO's was about 3 eV too low, and that of an oxide of Al and Ti 1.5 eV too high. So a change in the barrier for electrons between insulators was no better than predicting none.", "caveats": ["By our own rule, a cell is partly crystallised if its cations' strongest Bragg peak is over half a perfect crystal's. Glassy ones have 0.15 to 0.4 of it, and some lie between.", "The hybrid's gaps of these glasses can miss those of real films by about 2 eV either way. Silica's is 9.9 eV against a measured 8.9 (Afanas'ev and Stesmans, 2000), and MgO's barriers on GaN are 2.3 eV for holes and 0.1 for electrons, against a measured 1.2 and 2.8 (Supardan and colleagues, 2019)."], "against_photoemission": "This very pair wasn't compared. In the check's Al₂O₃ on GaN, the insulator's conduction edge over the channel's valence edge is 0.13 eV above the median of 3 series of measurements (whose values span 0.8 eV), and the barrier for holes is within 0.1 eV of the median of 2 series of measurements (whose values span 0.8 eV). Nitrogen moves the valence edge, and this design may miss by another amount.", "quench_ps": 13.8, "partly_crystallised": false, "strongest_bragg_peak_of_the_cations": 0.195, "barriers_ev": {"electrons": 1.982, "holes": 0.769}, "r2scan_gap_at_one_k_point_ev": 1.234, "largest_force_left_ev_angstrom": 0.059, "structure_from_learned_potential": {"lattice_angstrom": [[9.567, 5.524, 0.0], [-9.567, 5.524, 0.0], [0.0, 0.0, 46.017]], "sites_fractional": [["Ga", 0.0014, 0.5067, 0.6122], ["Ga", 0.1749, 0.8413, 0.6103], ["Ga", 0.0014, 0.0062, 0.6104], ["Ga", 0.1777, 0.3435, 0.6113], ["Ga", 0.3324, 0.6715, 0.6089], ["Ga", 0.3383, 0.171, 0.6103], ["Ga", 0.5017, 0.5078, 0.6089], ["Ga", 0.6696, 0.8369, 0.605], ["Ga", 0.5118, 0.0072, 0.6094], ["Ga", 0.6681, 0.3413, 0.6091], ["Ga", 0.8409, 0.674, 0.6083], ["Ga", 0.8477, 0.1791, 0.609], ["N", 0.1645, 0.6719, 0.5952], ["N", 0.3424, 0.006, 0.596], ["N", 0.1702, 0.169, 0.5966], ["N", 0.338, 0.5072, 0.5951], ["N", 0.5029, 0.8377, 0.5952], ["N", 0.5008, 0.3396, 0.5962], ["N", 0.6711, 0.6693, 0.595], ["N", 0.8372, 0.0052, 0.5943], ["N", 0.6764, 0.1766, 0.5965], ["N", 0.835, 0.505, 0.5957], ["N", 0.0069, 0.8422, 0.5963], ["N", 0.0113, 0.3461, 0.5961], ["Ga", 0.1653, 0.6667, 0.5535], ["Ga", 0.334, 0.0003, 0.5535], ["Ga", 0.1671, 0.167, 0.5539], ["Ga", 0.3332, 0.5004, 0.5531], ["Ga", 0.4991, 0.8336, 0.5527], ["Ga", 0.4998, 0.3338, 0.5533], ["Ga", 0.667, 0.6659, 0.5525], ["Ga", 0.8349, 0.0013, 0.5524], ["Ga", 0.6682, 0.1679, 0.5535], ["Ga", 0.8344, 0.5005, 0.5533], ["Ga", 0.0016, 0.8351, 0.5535], ["Ga", 0.0024, 0.3361, 0.5538], ["N", 0.0, 0.5, 0.5394], ["N", 0.1667, 0.8333, 0.5394], ["N", 0.0, 0.0, 0.5394], ["N", 0.1667, 0.3333, 0.5394], ["N", 0.3333, 0.6667, 0.5394], ["N", 0.3333, 0.1667, 0.5394], ["N", 0.5, 0.5, 0.5394], ["N", 0.6667, 0.8333, 0.5394], ["N", 0.5, 0.0, 0.5394], ["N", 0.6667, 0.3333, 0.5394], ["N", 0.8333, 0.6667, 0.5394], ["N", 0.8333, 0.1667, 0.5394], ["Ga", 0.0, 0.5, 0.4968], ["Ga", 0.1667, 0.8333, 0.4968], ["Ga", 0.0, 0.0, 0.4968], ["Ga", 0.1667, 0.3333, 0.4968], ["Ga", 0.3333, 0.6667, 0.4968], ["Ga", 0.3333, 0.1667, 0.4968], ["Ga", 0.5, 0.5, 0.4968], ["Ga", 0.6667, 0.8333, 0.4968], ["Ga", 0.5, 0.0, 0.4968], ["Ga", 0.6667, 0.3333, 0.4968], ["Ga", 0.8333, 0.6667, 0.4968], ["Ga", 0.8333, 0.1667, 0.4968], ["N", 0.1667, 0.6667, 0.4829], ["N", 0.3333, 1.0, 0.4829], ["N", 0.1667, 0.1667, 0.4829], ["N", 0.3333, 0.5, 0.4829], ["N", 0.5, 0.8333, 0.4829], ["N", 0.5, 0.3333, 0.4829], ["N", 0.6667, 0.6667, 0.4829], ["N", 0.8333, 1.0, 0.4829], ["N", 0.6667, 0.1667, 0.4829], ["N", 0.8333, 0.5, 0.4829], ["N", 0.0, 0.8333, 0.4829], ["N", 1.0, 0.3333, 0.4829], ["Ga", 0.1667, 0.6667, 0.4404], ["Ga", 0.3333, 1.0, 0.4404], ["Ga", 0.1667, 0.1667, 0.4404], ["Ga", 0.3333, 0.5, 0.4404], ["Ga", 0.5, 0.8333, 0.4404], ["Ga", 0.5, 0.3333, 0.4404], ["Ga", 0.6667, 0.6667, 0.4404], ["Ga", 0.8333, 1.0, 0.4404], ["Ga", 0.6667, 0.1667, 0.4404], ["Ga", 0.8333, 0.5, 0.4404], ["Ga", 0.0, 0.8333, 0.4404], ["Ga", 1.0, 0.3333, 0.4404], ["N", 0.0, 0.5, 0.4265], ["N", 0.1667, 0.8333, 0.4265], ["N", 0.0, 0.0, 0.4265], ["N", 0.1667, 0.3333, 0.4265], ["N", 0.3333, 0.6667, 0.4265], ["N", 0.3333, 0.1667, 0.4265], ["N", 0.5, 0.5, 0.4265], ["N", 0.6667, 0.8333, 0.4265], ["N", 0.5, 0.0, 0.4265], ["N", 0.6667, 0.3333, 0.4265], ["N", 0.8333, 0.6667, 0.4265], ["N", 0.8333, 0.1667, 0.4265], ["Ga", 0.0, 0.5, 0.384], ["Ga", 0.1667, 0.8333, 0.384], ["Ga", 0.0, 0.0, 0.384], ["Ga", 0.1667, 0.3333, 0.384], ["Ga", 0.3333, 0.6667, 0.384], ["Ga", 0.3333, 0.1667, 0.384], ["Ga", 0.5, 0.5, 0.384], ["Ga", 0.6667, 0.8333, 0.384], ["Ga", 0.5, 0.0, 0.384], ["Ga", 0.6667, 0.3333, 0.384], ["Ga", 0.8333, 0.6667, 0.384], ["Ga", 0.8333, 0.1667, 0.384], ["N", 0.1667, 0.6667, 0.3701], ["N", 0.3333, 1.0, 0.3701], ["N", 0.1667, 0.1667, 0.3701], ["N", 0.3333, 0.5, 0.3701], ["N", 0.5, 0.8333, 0.3701], ["N", 0.5, 0.3333, 0.3701], ["N", 0.6667, 0.6667, 0.3701], ["N", 0.8333, 1.0, 0.3701], ["N", 0.6667, 0.1667, 0.3701], ["N", 0.8333, 0.5, 0.3701], ["N", 0.0, 0.8333, 0.3701], ["N", 1.0, 0.3333, 0.3701], ["H", 0.3333, 1.0, 0.3479], ["H", 0.1667, 0.1667, 0.3479], ["H", 0.3333, 0.5, 0.3479], ["H", 0.5, 0.8333, 0.3479], ["H", 0.6667, 0.6667, 0.3479], ["H", 0.6667, 0.1667, 0.3479], ["H", 0.8333, 0.5, 0.3479], ["H", 0.0, 0.8333, 0.3479], ["H", 1.0, 0.3333, 0.3479], ["Ga", 0.0067, 0.4981, 0.0008], ["Ga", 0.1734, 0.8365, 0.0028], ["Ga", 0.0022, 0.0011, 0.0019], ["Ga", 0.1676, 0.335, 0.0015], ["Ga", 0.337, 0.6626, 0.9957], ["Ga", 0.3378, 0.1762, 0.0002], ["Ga", 0.5119, 0.4995, 0.0012], ["Ga", 0.6683, 0.8298, 0.9964], ["Ga", 0.5011, 0.0046, 0.0019], ["Ga", 0.6747, 0.3322, 0.0019], ["Ga", 0.8376, 0.6655, 0.0022], ["Ga", 0.8274, 0.1562, 0.9952], ["N", 0.1729, 0.6668, 0.0131], ["N", 0.3346, 0.0059, 0.0154], ["N", 0.1684, 0.169, 0.0146], ["N", 0.3409, 0.4996, 0.013], ["N", 0.4995, 0.8322, 0.0114], ["N", 0.5071, 0.3322, 0.0149], ["N", 0.6727, 0.6696, 0.0144], ["N", 0.8328, 0.9962, 0.0129], ["N", 0.6712, 0.1653, 0.0149], ["N", 0.8404, 0.5005, 0.0146], ["N", 0.0035, 0.8343, 0.0147], ["N", 0.9955, 0.3265, 0.0132], ["Ga", 0.1681, 0.6663, 0.0561], ["Ga", 0.334, 0.0015, 0.0571], ["Ga", 0.1671, 0.1669, 0.0568], ["Ga", 0.3346, 0.5007, 0.0559], ["Ga", 0.4999, 0.8324, 0.055], ["Ga", 0.5008, 0.3329, 0.057], ["Ga", 0.6675, 0.6682, 0.0565], ["Ga", 0.8322, 0.9998, 0.0555], ["Ga", 0.6682, 0.1665, 0.0566], ["Ga", 0.8343, 0.5, 0.0569], ["Ga", 0.0003, 0.8338, 0.057], ["Ga", 0.9978, 0.3309, 0.0559], ["N", 0.0, 0.5, 0.0703], ["N", 0.1667, 0.8333, 0.0703], ["N", 0.0, 0.0, 0.0703], ["N", 0.1667, 0.3333, 0.0703], ["N", 0.3333, 0.6667, 0.0703], ["N", 0.3333, 0.1667, 0.0703], ["N", 0.5, 0.5, 0.0703], ["N", 0.6667, 0.8333, 0.0703], ["N", 0.5, 0.0, 0.0703], ["N", 0.6667, 0.3333, 0.0703], ["N", 0.8333, 0.6667, 0.0703], ["N", 0.8333, 0.1667, 0.0703], ["Ga", 0.0, 0.5, 0.1129], ["Ga", 0.1667, 0.8333, 0.1129], ["Ga", 0.0, 0.0, 0.1129], ["Ga", 0.1667, 0.3333, 0.1129], ["Ga", 0.3333, 0.6667, 0.1129], ["Ga", 0.3333, 0.1667, 0.1129], ["Ga", 0.5, 0.5, 0.1129], ["Ga", 0.6667, 0.8333, 0.1129], ["Ga", 0.5, 0.0, 0.1129], ["Ga", 0.6667, 0.3333, 0.1129], ["Ga", 0.8333, 0.6667, 0.1129], ["Ga", 0.8333, 0.1667, 0.1129], ["N", 0.1667, 0.6667, 0.1268], ["N", 0.3333, 1.0, 0.1268], ["N", 0.1667, 0.1667, 0.1268], ["N", 0.3333, 0.5, 0.1268], ["N", 0.5, 0.8333, 0.1268], ["N", 0.5, 0.3333, 0.1268], ["N", 0.6667, 0.6667, 0.1268], ["N", 0.8333, 1.0, 0.1268], ["N", 0.6667, 0.1667, 0.1268], ["N", 0.8333, 0.5, 0.1268], ["N", 0.0, 0.8333, 0.1268], ["N", 1.0, 0.3333, 0.1268], ["Ga", 0.1667, 0.6667, 0.1693], ["Ga", 0.3333, 1.0, 0.1693], ["Ga", 0.1667, 0.1667, 0.1693], ["Ga", 0.3333, 0.5, 0.1693], ["Ga", 0.5, 0.8333, 0.1693], ["Ga", 0.5, 0.3333, 0.1693], ["Ga", 0.6667, 0.6667, 0.1693], ["Ga", 0.8333, 1.0, 0.1693], ["Ga", 0.6667, 0.1667, 0.1693], ["Ga", 0.8333, 0.5, 0.1693], ["Ga", 0.0, 0.8333, 0.1693], ["Ga", 1.0, 0.3333, 0.1693], ["N", 0.0, 0.5, 0.1832], ["N", 0.1667, 0.8333, 0.1832], ["N", 0.0, 0.0, 0.1832], ["N", 0.1667, 0.3333, 0.1832], ["N", 0.3333, 0.6667, 0.1832], ["N", 0.3333, 0.1667, 0.1832], ["N", 0.5, 0.5, 0.1832], ["N", 0.6667, 0.8333, 0.1832], ["N", 0.5, 0.0, 0.1832], ["N", 0.6667, 0.3333, 0.1832], ["N", 0.8333, 0.6667, 0.1832], ["N", 0.8333, 0.1667, 0.1832], ["Ga", 0.0, 0.5, 0.2258], ["Ga", 0.1667, 0.8333, 0.2258], ["Ga", 0.0, 0.0, 0.2258], ["Ga", 0.1667, 0.3333, 0.2258], ["Ga", 0.3333, 0.6667, 0.2258], ["Ga", 0.3333, 0.1667, 0.2258], ["Ga", 0.5, 0.5, 0.2258], ["Ga", 0.6667, 0.8333, 0.2258], ["Ga", 0.5, 0.0, 0.2258], ["Ga", 0.6667, 0.3333, 0.2258], ["Ga", 0.8333, 0.6667, 0.2258], ["Ga", 0.8333, 0.1667, 0.2258], ["N", 0.1667, 0.6667, 0.2397], ["N", 0.3333, 1.0, 0.2397], ["N", 0.1667, 0.1667, 0.2397], ["N", 0.3333, 0.5, 0.2397], ["N", 0.5, 0.8333, 0.2397], ["N", 0.5, 0.3333, 0.2397], ["N", 0.6667, 0.6667, 0.2397], ["N", 0.8333, 1.0, 0.2397], ["N", 0.6667, 0.1667, 0.2397], ["N", 0.8333, 0.5, 0.2397], ["N", 0.0, 0.8333, 0.2397], ["N", 1.0, 0.3333, 0.2397], ["H", 0.3333, 1.0, 0.2618], ["H", 0.1667, 0.1667, 0.2618], ["H", 0.3333, 0.5, 0.2618], ["H", 0.5, 0.8333, 0.2618], ["H", 0.6667, 0.6667, 0.2618], ["H", 0.6667, 0.1667, 0.2618], ["H", 0.8333, 0.5, 0.2618], ["H", 0.0, 0.8333, 0.2618], ["H", 1.0, 0.3333, 0.2618], ["Al", 0.3774, 0.5349, 0.8991], ["O", 0.4204, 0.3606, 0.81], ["N", 0.0193, 0.8099, 0.9112], ["O", 0.7362, 0.6772, 0.9056], ["O", 0.3065, 0.6715, 0.6471], ["Al", 0.1797, 0.856, 0.8941], ["N", 0.4949, 0.5183, 0.7504], ["O", 0.8018, 0.5377, 0.6949], ["N", 0.8512, 0.5079, 0.9081], ["O", 0.2339, 0.7303, 0.701], ["Si", 0.8806, 0.6688, 0.8985], ["Al", 0.0578, 0.5912, 0.8158], ["Al", 0.0831, 0.7161, 0.7198], ["O", 0.2981, 0.0165, 0.911], ["O", 0.6744, 0.5868, 0.8024], ["N", 0.2001, 0.3258, 0.6514], ["O", 0.0016, 0.5355, 0.7242], ["O", 0.7792, 0.952, 0.9062], ["Al", 0.6857, 0.8468, 0.8771], ["N", 0.3849, 0.9287, 0.7579], ["Al", 0.6852, 0.3348, 0.773], ["N", 0.9106, 0.1569, 0.8185], ["O", 0.7104, 0.9683, 0.8483], ["O", 0.6485, 0.7046, 0.8521], ["Si", 0.8128, 0.9943, 0.6599], ["O", 0.5136, 0.5431, 0.6497], ["O", 0.6792, 0.7073, 0.7005], ["Al", 0.1566, 0.4748, 0.9427], ["O", 0.0814, 0.0516, 0.7469], ["O", 0.0143, 0.8197, 0.7025], ["Al", 0.8284, 0.7279, 0.7883], ["Al", 0.033, 0.4489, 0.7537], ["O", 0.8205, 0.7075, 0.7499], ["Si", 0.4621, 0.363, 0.7351], ["Al", 0.1767, 0.5938, 0.8754], ["N", 0.3314, 0.2016, 0.9576], ["Si", 0.2116, 0.1255, 0.7716], ["N", 0.9423, 0.6767, 0.812], ["O", 0.7029, 0.2306, 0.8601], ["Si", 0.5207, 0.0043, 0.7821], ["N", 0.1722, 0.2497, 0.854], ["Al", 0.154, 0.1765, 0.9462], ["O", 0.2419, 0.7382, 0.9011], ["N", 0.4958, 0.7234, 0.8901], ["O", 0.1849, 0.877, 0.9627], ["Al", 0.6716, 0.8554, 0.7151], ["Al", 0.0173, 0.8403, 0.9489], ["Si", 0.1039, 0.2752, 0.8852], ["Al", 0.0554, 0.1144, 0.8291], ["N", 0.7732, 0.2929, 0.692], ["O", 0.0285, 0.0025, 0.9607], ["O", 0.8435, 0.7115, 0.649], ["Al", 0.6178, 0.6374, 0.9377], ["O", 0.2014, 0.0032, 0.7923], ["Al", 0.3566, 0.4433, 0.6755], ["O", 0.6841, 0.3519, 0.8114], ["O", 0.5945, 0.1574, 0.7641], ["Al", 0.4625, 0.657, 0.8451], ["N", 0.883, 0.1621, 0.6484], ["O", 0.4301, 0.9608, 0.8733], ["Al", 0.5643, 0.1996, 0.833], ["N", 0.1791, 0.8536, 0.653], ["Al", 0.6711, 0.5838, 0.7292], ["N", 0.5731, 0.2447, 0.9139], ["Al", 0.3445, 0.8743, 0.8386], ["Si", 0.7046, 0.9553, 0.9365], ["N", 0.9811, 0.003, 0.6564], ["Al", 0.7524, 0.5272, 0.8282], ["Si", 0.0079, 0.8027, 0.8407], ["O", 0.3238, 0.7005, 0.8484], ["O", 0.3086, 0.6147, 0.957], ["O", 0.378, 0.1624, 0.6498], ["O", 0.4971, 0.795, 0.7212], ["Al", 0.7162, 0.361, 0.8874], ["O", 0.0374, 0.2001, 0.6987], ["Al", 0.0379, 0.2845, 0.793], ["Al", 0.7646, 0.9752, 0.8089], ["O", 0.7182, 0.3418, 0.9619], ["O", 0.2284, 0.7488, 0.8029], ["N", 0.4739, 0.0249, 0.8165], ["Al", 0.3614, 0.0026, 0.6651], ["Si", 0.3381, 0.6718, 0.7176], ["O", 0.5629, 0.9662, 0.9234], ["Al", 0.4961, 0.3462, 0.9377], ["O", 0.5816, 0.4977, 0.9638], ["N", 0.4492, 0.3726, 0.6976], ["Al", 0.1673, 0.6737, 0.6629], ["N", 0.4909, 0.4788, 0.9139], ["Al", 0.3533, 0.3146, 0.8444], ["O", 0.8505, 0.3831, 0.7605], ["Al", 0.4968, 0.5139, 0.7899], ["Al", 0.6772, 0.6774, 0.6628], ["Al", 0.983, 0.1285, 0.7322], ["O", 0.039, 0.5434, 0.852], ["O", 0.8878, 0.667, 0.9623], ["O", 0.1436, 0.3215, 0.9608], ["N", 0.0982, 0.4758, 0.7931], ["Al", 0.5078, 0.2731, 0.6769], ["O", 0.4328, 0.2072, 0.8565], ["Si", 0.8233, 0.4383, 0.6704], ["Al", 0.3261, 0.0357, 0.949], ["O", 0.7147, 0.9923, 0.6884], ["Al", 0.8042, 0.4148, 0.7231], ["O", 0.008, 0.946, 0.8402], ["O", 0.4186, 0.4878, 0.8611], ["O", 0.6655, 0.4578, 0.8623], ["O", 0.6701, 0.3712, 0.6501], ["Al", 0.01, 0.8483, 0.6649], ["N", 0.6628, 0.8043, 0.9557], ["O", 0.524, 0.019, 0.6502], ["O", 0.841, 0.8853, 0.7945], ["N", 0.7673, 0.1082, 0.9562], ["O", 0.4829, 0.0644, 0.9647], ["O", 0.1685, 0.8454, 0.8537], ["O", 0.318, 0.5452, 0.698], ["Al", 0.283, 0.6228, 0.7874], ["O", 0.8893, 0.6914, 0.8631], ["O", 0.0866, 0.8033, 0.7517], ["N", 0.1855, 0.4578, 0.9], ["Al", 0.225, 0.8722, 0.7768], ["N", 0.3583, 0.2022, 0.7509], ["O", 0.0144, 0.4911, 0.9588], ["O", 0.8449, 0.948, 0.7295], ["N", 0.4739, 0.1023, 0.6979], ["Al", 0.8649, 0.4987, 0.947], ["Al", 0.4425, 0.0948, 0.7381], ["O", 0.6342, 0.9533, 0.7845], ["O", 0.6945, 0.8404, 0.6465], ["O", 0.4282, 0.6238, 0.8053], ["Al", 0.9639, 0.8695, 0.7364], ["Al", 0.8192, 0.1589, 0.8535], ["O", 0.0125, 0.2721, 0.754], ["Al", 0.4341, 0.8412, 0.9], ["O", 0.2551, 0.6119, 0.749], ["O", 0.1464, 0.1999, 0.7936], ["Al", 0.6385, 0.1599, 0.943], ["Si", 0.0474, 0.1978, 0.6642], ["O", 0.1308, 0.1898, 0.9103], ["N", 0.64, 0.4005, 0.7401], ["Al", 0.4434, 0.1187, 0.8881], ["Al", 0.5995, 0.5601, 0.8787], ["O", 0.9425, 0.2331, 0.8806], ["Al", 0.6416, 0.1123, 0.6828], ["N", 0.9834, 0.5292, 0.6531]]}, "structure_after_r2scan": {"lattice_angstrom": [[9.567, 5.524, 0.0], [-9.567, 5.524, 0.0], [0.0, 0.0, 46.017]], "sites_fractional": [["Ga", 0.9978, 0.503, 0.6121], ["Ga", 0.1713, 0.8378, 0.6105], ["Ga", 0.9982, 0.0029, 0.6105], ["Ga", 0.1741, 0.3397, 0.6114], ["Ga", 0.3296, 0.6687, 0.6092], ["Ga", 0.3355, 0.1677, 0.6103], ["Ga", 0.4985, 0.5045, 0.6092], ["Ga", 0.6668, 0.8332, 0.6054], ["Ga", 0.5088, 0.0045, 0.6096], ["Ga", 0.6652, 0.3385, 0.6091], ["Ga", 0.8373, 0.6705, 0.6086], ["Ga", 0.8444, 0.1755, 0.6092], ["N", 0.1619, 0.669, 0.5953], ["N", 0.3395, 0.0027, 0.596], ["N", 0.1674, 0.1658, 0.5966], ["N", 0.3351, 0.5045, 0.5953], ["N", 0.5007, 0.8352, 0.5955], ["N", 0.498, 0.3367, 0.5961], ["N", 0.6682, 0.6664, 0.595], ["N", 0.8342, 0.0017, 0.5944], ["N", 0.6736, 0.1739, 0.5965], ["N", 0.832, 0.5025, 0.5956], ["N", 0.0035, 0.839, 0.5964], ["N", 0.008, 0.3423, 0.5961], ["Ga", 0.1651, 0.6665, 0.5536], ["Ga", 0.3337, 1.0, 0.5536], ["Ga", 0.1667, 0.1666, 0.554], ["Ga", 0.3329, 0.5002, 0.5533], ["Ga", 0.4989, 0.8334, 0.553], ["Ga", 0.4994, 0.3336, 0.5534], ["Ga", 0.6668, 0.6657, 0.5527], ["Ga", 0.8346, 0.001, 0.5526], ["Ga", 0.6679, 0.1677, 0.5536], ["Ga", 0.8341, 0.5003, 0.5534], ["Ga", 0.0013, 0.8348, 0.5536], ["Ga", 0.002, 0.3357, 0.5539], ["N", 0.0, 0.5, 0.5394], ["N", 0.1667, 0.8333, 0.5394], ["N", 0.0, 0.0, 0.5394], ["N", 0.1667, 0.3333, 0.5394], ["N", 0.3333, 0.6667, 0.5394], ["N", 0.3333, 0.1667, 0.5394], ["N", 0.5, 0.5, 0.5394], ["N", 0.6667, 0.8333, 0.5394], ["N", 0.5, 0.0, 0.5394], ["N", 0.6667, 0.3333, 0.5394], ["N", 0.8333, 0.6667, 0.5394], ["N", 0.8333, 0.1667, 0.5394], ["Ga", 0.0, 0.5, 0.4968], ["Ga", 0.1667, 0.8333, 0.4968], ["Ga", 0.0, 0.0, 0.4968], ["Ga", 0.1667, 0.3333, 0.4968], ["Ga", 0.3333, 0.6667, 0.4968], ["Ga", 0.3333, 0.1667, 0.4968], ["Ga", 0.5, 0.5, 0.4968], ["Ga", 0.6667, 0.8333, 0.4968], ["Ga", 0.5, 0.0, 0.4968], ["Ga", 0.6667, 0.3333, 0.4968], ["Ga", 0.8333, 0.6667, 0.4968], ["Ga", 0.8333, 0.1667, 0.4968], ["N", 0.1667, 0.6667, 0.4829], ["N", 0.3333, 1.0, 0.4829], ["N", 0.1667, 0.1667, 0.4829], ["N", 0.3333, 0.5, 0.4829], ["N", 0.5, 0.8333, 0.4829], ["N", 0.5, 0.3333, 0.4829], ["N", 0.6667, 0.6667, 0.4829], ["N", 0.8333, 1.0, 0.4829], ["N", 0.6667, 0.1667, 0.4829], ["N", 0.8333, 0.5, 0.4829], ["N", 0.0, 0.8333, 0.4829], ["N", 1.0, 0.3333, 0.4829], ["Ga", 0.1667, 0.6667, 0.4404], ["Ga", 0.3333, 1.0, 0.4404], ["Ga", 0.1667, 0.1667, 0.4404], ["Ga", 0.3333, 0.5, 0.4404], ["Ga", 0.5, 0.8333, 0.4404], ["Ga", 0.5, 0.3333, 0.4404], ["Ga", 0.6667, 0.6667, 0.4404], ["Ga", 0.8333, 1.0, 0.4404], ["Ga", 0.6667, 0.1667, 0.4404], ["Ga", 0.8333, 0.5, 0.4404], ["Ga", 0.0, 0.8333, 0.4404], ["Ga", 1.0, 0.3333, 0.4404], ["N", 0.0, 0.5, 0.4265], ["N", 0.1667, 0.8333, 0.4265], ["N", 0.0, 0.0, 0.4265], ["N", 0.1667, 0.3333, 0.4265], ["N", 0.3333, 0.6667, 0.4265], ["N", 0.3333, 0.1667, 0.4265], ["N", 0.5, 0.5, 0.4265], ["N", 0.6667, 0.8333, 0.4265], ["N", 0.5, 0.0, 0.4265], ["N", 0.6667, 0.3333, 0.4265], ["N", 0.8333, 0.6667, 0.4265], ["N", 0.8333, 0.1667, 0.4265], ["Ga", 0.0, 0.5, 0.384], ["Ga", 0.1667, 0.8333, 0.384], ["Ga", 0.0, 0.0, 0.384], ["Ga", 0.1667, 0.3333, 0.384], ["Ga", 0.3333, 0.6667, 0.384], ["Ga", 0.3333, 0.1667, 0.384], ["Ga", 0.5, 0.5, 0.384], ["Ga", 0.6667, 0.8333, 0.384], ["Ga", 0.5, 0.0, 0.384], ["Ga", 0.6667, 0.3333, 0.384], ["Ga", 0.8333, 0.6667, 0.384], ["Ga", 0.8333, 0.1667, 0.384], ["N", 0.1667, 0.6667, 0.3701], ["N", 0.3333, 1.0, 0.3701], ["N", 0.1667, 0.1667, 0.3701], ["N", 0.3333, 0.5, 0.3701], ["N", 0.5, 0.8333, 0.3701], ["N", 0.5, 0.3333, 0.3701], ["N", 0.6667, 0.6667, 0.3701], ["N", 0.8333, 1.0, 0.3701], ["N", 0.6667, 0.1667, 0.3701], ["N", 0.8333, 0.5, 0.3701], ["N", 0.0, 0.8333, 0.3701], ["N", 1.0, 0.3333, 0.3701], ["H", 0.3333, 1.0, 0.3479], ["H", 0.1667, 0.1667, 0.3479], ["H", 0.3333, 0.5, 0.3479], ["H", 0.5, 0.8333, 0.3479], ["H", 0.6667, 0.6667, 0.3479], ["H", 0.6667, 0.1667, 0.3479], ["H", 0.8333, 0.5, 0.3479], ["H", 0.0, 0.8333, 0.3479], ["H", 1.0, 0.3333, 0.3479], ["Ga", 0.0026, 0.4959, 0.0007], ["Ga", 0.1694, 0.8343, 0.0029], ["Ga", 0.9982, 0.9987, 0.002], ["Ga", 0.1639, 0.333, 0.0014], ["Ga", 0.3327, 0.6602, 0.9957], ["Ga", 0.3337, 0.174, 0.0001], ["Ga", 0.5081, 0.4974, 0.0012], ["Ga", 0.6634, 0.8267, 0.9963], ["Ga", 0.4969, 0.0026, 0.0019], ["Ga", 0.6707, 0.3298, 0.0019], ["Ga", 0.8336, 0.6627, 0.0023], ["Ga", 0.822, 0.1528, 0.9949], ["N", 0.169, 0.6648, 0.0131], ["N", 0.3306, 0.0039, 0.0155], ["N", 0.1647, 0.167, 0.0146], ["N", 0.3376, 0.4976, 0.013], ["N", 0.4956, 0.8303, 0.0115], ["N", 0.5037, 0.3302, 0.0149], ["N", 0.6693, 0.6672, 0.0145], ["N", 0.8289, 0.9941, 0.0128], ["N", 0.6677, 0.1632, 0.0149], ["N", 0.837, 0.4981, 0.0147], ["N", 0.9998, 0.8321, 0.0148], ["N", 0.9921, 0.3248, 0.0132], ["Ga", 0.1677, 0.6661, 0.056], ["Ga", 0.3336, 0.0013, 0.0571], ["Ga", 0.1668, 0.1669, 0.0568], ["Ga", 0.3342, 0.5004, 0.0559], ["Ga", 0.4993, 0.8322, 0.055], ["Ga", 0.5004, 0.3326, 0.0569], ["Ga", 0.6671, 0.6679, 0.0565], ["Ga", 0.8316, 0.9997, 0.0554], ["Ga", 0.6678, 0.1662, 0.0565], ["Ga", 0.8341, 0.4997, 0.0569], ["Ga", 0.9999, 0.8335, 0.0571], ["Ga", 0.9974, 0.3308, 0.0558], ["N", 0.0, 0.5, 0.0703], ["N", 0.1667, 0.8333, 0.0703], ["N", 0.0, 0.0, 0.0703], ["N", 0.1667, 0.3333, 0.0703], ["N", 0.3333, 0.6667, 0.0703], ["N", 0.3333, 0.1667, 0.0703], ["N", 0.5, 0.5, 0.0703], ["N", 0.6667, 0.8333, 0.0703], ["N", 0.5, 0.0, 0.0703], ["N", 0.6667, 0.3333, 0.0703], ["N", 0.8333, 0.6667, 0.0703], ["N", 0.8333, 0.1667, 0.0703], ["Ga", 0.0, 0.5, 0.1129], ["Ga", 0.1667, 0.8333, 0.1129], ["Ga", 0.0, 0.0, 0.1129], ["Ga", 0.1667, 0.3333, 0.1129], ["Ga", 0.3333, 0.6667, 0.1129], ["Ga", 0.3333, 0.1667, 0.1129], ["Ga", 0.5, 0.5, 0.1129], ["Ga", 0.6667, 0.8333, 0.1129], ["Ga", 0.5, 0.0, 0.1129], ["Ga", 0.6667, 0.3333, 0.1129], ["Ga", 0.8333, 0.6667, 0.1129], ["Ga", 0.8333, 0.1667, 0.1129], ["N", 0.1667, 0.6667, 0.1268], ["N", 0.3333, 1.0, 0.1268], ["N", 0.1667, 0.1667, 0.1268], ["N", 0.3333, 0.5, 0.1268], ["N", 0.5, 0.8333, 0.1268], ["N", 0.5, 0.3333, 0.1268], ["N", 0.6667, 0.6667, 0.1268], ["N", 0.8333, 1.0, 0.1268], ["N", 0.6667, 0.1667, 0.1268], ["N", 0.8333, 0.5, 0.1268], ["N", 0.0, 0.8333, 0.1268], ["N", 1.0, 0.3333, 0.1268], ["Ga", 0.1667, 0.6667, 0.1693], ["Ga", 0.3333, 1.0, 0.1693], ["Ga", 0.1667, 0.1667, 0.1693], ["Ga", 0.3333, 0.5, 0.1693], ["Ga", 0.5, 0.8333, 0.1693], ["Ga", 0.5, 0.3333, 0.1693], ["Ga", 0.6667, 0.6667, 0.1693], ["Ga", 0.8333, 1.0, 0.1693], ["Ga", 0.6667, 0.1667, 0.1693], ["Ga", 0.8333, 0.5, 0.1693], ["Ga", 0.0, 0.8333, 0.1693], ["Ga", 1.0, 0.3333, 0.1693], ["N", 0.0, 0.5, 0.1832], ["N", 0.1667, 0.8333, 0.1832], ["N", 0.0, 0.0, 0.1832], ["N", 0.1667, 0.3333, 0.1832], ["N", 0.3333, 0.6667, 0.1832], ["N", 0.3333, 0.1667, 0.1832], ["N", 0.5, 0.5, 0.1832], ["N", 0.6667, 0.8333, 0.1832], ["N", 0.5, 0.0, 0.1832], ["N", 0.6667, 0.3333, 0.1832], ["N", 0.8333, 0.6667, 0.1832], ["N", 0.8333, 0.1667, 0.1832], ["Ga", 0.0, 0.5, 0.2258], ["Ga", 0.1667, 0.8333, 0.2258], ["Ga", 0.0, 0.0, 0.2258], ["Ga", 0.1667, 0.3333, 0.2258], ["Ga", 0.3333, 0.6667, 0.2258], ["Ga", 0.3333, 0.1667, 0.2258], ["Ga", 0.5, 0.5, 0.2258], ["Ga", 0.6667, 0.8333, 0.2258], ["Ga", 0.5, 0.0, 0.2258], ["Ga", 0.6667, 0.3333, 0.2258], ["Ga", 0.8333, 0.6667, 0.2258], ["Ga", 0.8333, 0.1667, 0.2258], ["N", 0.1667, 0.6667, 0.2397], ["N", 0.3333, 1.0, 0.2397], ["N", 0.1667, 0.1667, 0.2397], ["N", 0.3333, 0.5, 0.2397], ["N", 0.5, 0.8333, 0.2397], ["N", 0.5, 0.3333, 0.2397], ["N", 0.6667, 0.6667, 0.2397], ["N", 0.8333, 1.0, 0.2397], ["N", 0.6667, 0.1667, 0.2397], ["N", 0.8333, 0.5, 0.2397], ["N", 0.0, 0.8333, 0.2397], ["N", 1.0, 0.3333, 0.2397], ["H", 0.3333, 1.0, 0.2618], ["H", 0.1667, 0.1667, 0.2618], ["H", 0.3333, 0.5, 0.2618], ["H", 0.5, 0.8333, 0.2618], ["H", 0.6667, 0.6667, 0.2618], ["H", 0.6667, 0.1667, 0.2618], ["H", 0.8333, 0.5, 0.2618], ["H", 0.0, 0.8333, 0.2618], ["H", 1.0, 0.3333, 0.2618], ["Al", 0.3635, 0.5248, 0.8988], ["O", 0.4045, 0.3494, 0.8103], ["N", 0.0079, 0.8037, 0.9114], ["O", 0.7231, 0.6708, 0.9056], ["O", 0.3013, 0.6686, 0.6473], ["Al", 0.1681, 0.8496, 0.894], ["N", 0.4766, 0.5073, 0.7509], ["O", 0.7969, 0.5322, 0.6941], ["N", 0.8377, 0.5019, 0.9083], ["O", 0.2223, 0.7213, 0.7013], ["Si", 0.8678, 0.6633, 0.8988], ["Al", 0.0426, 0.5824, 0.8158], ["Al", 0.0717, 0.7077, 0.7201], ["O", 0.2863, 0.0101, 0.9112], ["O", 0.6582, 0.5778, 0.8024], ["N", 0.1932, 0.3203, 0.6515], ["O", 0.9901, 0.5273, 0.7245], ["O", 0.764, 0.9438, 0.9059], ["Al", 0.6689, 0.8385, 0.877], ["N", 0.3695, 0.919, 0.7579], ["Al", 0.6697, 0.3256, 0.7727], ["N", 0.8952, 0.1493, 0.8189], ["O", 0.6948, 0.9612, 0.8486], ["O", 0.6326, 0.6973, 0.8521], ["Si", 0.8068, 0.9884, 0.6602], ["O", 0.5081, 0.5376, 0.6498], ["O", 0.6666, 0.6978, 0.7012], ["Al", 0.1477, 0.4696, 0.9427], ["O", 0.0677, 0.0417, 0.7474], ["O", 0.0047, 0.813, 0.7028], ["Al", 0.8124, 0.7212, 0.7891], ["Al", 0.0162, 0.438, 0.7539], ["O", 0.8056, 0.7025, 0.7508], ["Si", 0.4474, 0.354, 0.7349], ["Al", 0.163, 0.5861, 0.8754], ["N", 0.3226, 0.1969, 0.9577], ["Si", 0.1982, 0.1164, 0.772], ["N", 0.9264, 0.6682, 0.8123], ["O", 0.6879, 0.2231, 0.8602], ["Si", 0.5045, 0.9952, 0.7821], ["N", 0.1567, 0.2425, 0.8542], ["Al", 0.1451, 0.1716, 0.9462], ["O", 0.2272, 0.7297, 0.9014], ["N", 0.4816, 0.714, 0.8906], ["O", 0.1777, 0.874, 0.9628], ["Al", 0.66, 0.8479, 0.7149], ["Al", 0.0093, 0.8355, 0.949], ["Si", 0.0888, 0.2669, 0.8855], ["Al", 0.0392, 0.1057, 0.8296], ["N", 0.7637, 0.2863, 0.6922], ["O", 0.0208, 0.9981, 0.9609], ["O", 0.8382, 0.7069, 0.6491], ["Al", 0.6048, 0.6311, 0.9373], ["O", 0.1869, 0.993, 0.7925], ["Al", 0.3487, 0.437, 0.6756], ["O", 0.6688, 0.3428, 0.8111], ["O", 0.579, 0.1484, 0.7639], ["Al", 0.4469, 0.6478, 0.8449], ["N", 0.8774, 0.1559, 0.6486], ["O", 0.4145, 0.9511, 0.8737], ["Al", 0.5485, 0.1912, 0.8328], ["N", 0.1728, 0.8478, 0.6531], ["Al", 0.6532, 0.5784, 0.7315], ["N", 0.5612, 0.2379, 0.9141], ["Al", 0.3302, 0.8659, 0.8386], ["Si", 0.6915, 0.9481, 0.9363], ["N", 0.976, 0.9978, 0.6562], ["Al", 0.7365, 0.5169, 0.8278], ["Si", 0.9937, 0.7944, 0.8409], ["O", 0.3105, 0.6928, 0.8488], ["O", 0.2988, 0.6096, 0.9573], ["O", 0.3726, 0.1566, 0.6496], ["O", 0.4861, 0.789, 0.721], ["Al", 0.7034, 0.3545, 0.8874], ["O", 0.0319, 0.191, 0.6989], ["Al", 0.0225, 0.2748, 0.7931], ["Al", 0.7482, 0.9679, 0.8093], ["O", 0.711, 0.3374, 0.962], ["O", 0.2137, 0.7391, 0.8031], ["N", 0.4584, 0.0163, 0.8165], ["Al", 0.3552, 0.9968, 0.6652], ["Si", 0.3271, 0.6634, 0.7178], ["O", 0.5486, 0.9575, 0.9238], ["Al", 0.4857, 0.3411, 0.9376], ["O", 0.5717, 0.4933, 0.9636], ["N", 0.4372, 0.3635, 0.6976], ["Al", 0.1605, 0.667, 0.6632], ["N", 0.4785, 0.4712, 0.9137], ["Al", 0.3377, 0.3055, 0.8447], ["O", 0.8354, 0.3761, 0.7604], ["Al", 0.4797, 0.5027, 0.7902], ["Al", 0.6718, 0.6683, 0.6638], ["Al", 0.9717, 0.1196, 0.7323], ["O", 0.0258, 0.5347, 0.8519], ["O", 0.882, 0.6628, 0.9627], ["O", 0.1363, 0.3171, 0.9609], ["N", 0.0828, 0.4664, 0.793], ["Al", 0.5003, 0.2669, 0.6771], ["O", 0.4184, 0.1989, 0.8569], ["Si", 0.8171, 0.4309, 0.6703], ["Al", 0.3186, 0.0314, 0.9489], ["O", 0.7062, 0.9856, 0.6882], ["Al", 0.7913, 0.4102, 0.7229], ["O", 0.9948, 0.9383, 0.8405], ["O", 0.4038, 0.4796, 0.8612], ["O", 0.6528, 0.4511, 0.8622], ["O", 0.664, 0.3653, 0.6498], ["Al", 0.0042, 0.8427, 0.6653], ["N", 0.6526, 0.7981, 0.9557], ["O", 0.5184, 0.0143, 0.6502], ["O", 0.8249, 0.8778, 0.7954], ["N", 0.756, 0.1014, 0.9562], ["O", 0.4749, 0.0612, 0.9649], ["O", 0.1547, 0.8373, 0.8537], ["O", 0.3087, 0.5385, 0.6978], ["Al", 0.2675, 0.6126, 0.7872], ["O", 0.8765, 0.6853, 0.8635], ["O", 0.0706, 0.7919, 0.7522], ["N", 0.1717, 0.4497, 0.9003], ["Al", 0.2102, 0.8623, 0.7769], ["N", 0.3442, 0.1929, 0.7509], ["O", 0.0057, 0.486, 0.9588], ["O", 0.8333, 0.9401, 0.7292], ["N", 0.4648, 0.0955, 0.698], ["Al", 0.8562, 0.4942, 0.947], ["Al", 0.4274, 0.0847, 0.738], ["O", 0.618, 0.9439, 0.7846], ["O", 0.69, 0.8337, 0.6469], ["O", 0.4106, 0.6117, 0.8055], ["Al", 0.9516, 0.8606, 0.7366], ["Al", 0.8044, 0.151, 0.8539], ["O", 0.9961, 0.2614, 0.754], ["Al", 0.4195, 0.8321, 0.9003], ["O", 0.2446, 0.6039, 0.7491], ["O", 0.1301, 0.1893, 0.7939], ["Al", 0.6292, 0.156, 0.943], ["Si", 0.0418, 0.1914, 0.6644], ["O", 0.1169, 0.1823, 0.9106], ["N", 0.6276, 0.3958, 0.7401], ["Al", 0.4317, 0.1107, 0.8882], ["Al", 0.5865, 0.5534, 0.8785], ["O", 0.927, 0.225, 0.8812], ["Al", 0.6334, 0.1062, 0.6832], ["N", 0.9777, 0.5227, 0.6528]]}, "definitions": "The barrier for holes is the channel's valence edge less the insulator's, and that for electrons is the insulator's conduction edge less the channel's. By our own rule, the glass's valence edge passes over one filled level for every 20 anions, which in oxides usually puts it 0.2 to 0.7 eV under the highest, and with nitrogen can put it further. Its conduction edge passes over up to as many empty levels that are spread over fewer than ten atoms.", "run_times": ["r²SCAN and HSE06 on the channel's crystal (4 atoms): 11 s on 16 vCPUs (Intel Xeon).", "melt, quench and vibrations of the glass with PET-MAD, 6 runs (127 atoms): 1,505 to 2,962 s each on 4 vCPUs (AMD EPYC, Intel Xeon).", "r²SCAN relaxation of the glass in the DFT code, 6 runs (127 atoms): 155 to 329 s each on 16 vCPUs (Intel Xeon).", "levels of the glass in the DFT code, once with HSE06 and twice with dielectric-dependent PBE0, 6 runs (127 atoms): 204 to 456 s each on 16 vCPUs (Intel Xeon).", "melt and quench of the insulator on the channel with PET-MAD, 10 runs (312 atoms): 1,148 to 1,841 s each on 16 vCPUs (AMD EPYC).", "r²SCAN relaxation of the stack in the DFT code, 10 runs (402 atoms): 343 to 545 s each on 16 vCPUs (AMD EPYC, Intel Xeon)."]}